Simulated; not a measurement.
{"material": "amorphous Al₀.₆Zn₀.₄O₁.₃ on 4H-SiC", "family": "amorphous insulators on GaN and silicon carbide", "design": {"channel": "4H-SiC", "host": "Al", "guest": "Zn", "share": 0.4, "nitrogen": 0}, "what": "one periodic stack of amorphous Al₀.₆Zn₀.₄O₁.₃ and 4H-SiC(0001), with two interfaces", "formula": "Al32Zn21C120H24O81Si120", "method": "Quenched from the melt with the learned potential PET-MAD, and partly relaxed in r²SCAN with the channel's inner planes held. The barriers use this stack's line-up, HSE06 edges for the channel, and dielectric-dependent PBE0 edges for the vibrating glass. The channel is two mirrored halves, whose backs are capped with hydrogen and face each other across a gap.", "check_against_measurements": {"summary": "Barriers for holes were compared with 18 photoemission values from three groups, mostly of simple oxides on GaN. A change of insulator within one group's values was 0.63 eV off, against 1.03 eV for predicting no change, but among the metal oxides alone it was hardly better than predicting no change. Barriers for electrons failed the same check (1.6 eV off, no better than no change), and oxynitrides, the interface's own dipole and the other properties are unchecked.", "properties": {"barrier for holes": {"bar": "missed, with an error in a change of 0.63 eV, where 0.5 was allowed and predicting no change gives 1.03", "least_change_taken_as_resolved": "0.65 eV"}}, "failed": {"barrier for electrons": "an error in a change of 1.63 eV, against a bar of 0.50 and 1.60 for predicting no change"}}, "known_limit": "Against 12 measured cases on GaN and SiC, ten of this method's conduction edges were within about 0.8 eV, as often high as low. MgO's was about 3 eV too low, and that of an oxide of Al and Ti 1.5 eV too high. So a change in the barrier for electrons between insulators was no better than predicting none.", "caveats": ["By our own rule, a cell is partly crystallised if its cations' strongest Bragg peak is over half a perfect crystal's. Glassy ones have 0.15 to 0.4 of it, and some lie between.", "The hybrid's gaps of these glasses can miss those of real films by about 2 eV either way. Silica's is 9.9 eV against a measured 8.9 (Afanas'ev and Stesmans, 2000), and MgO's barriers on GaN are 2.3 eV for holes and 0.1 for electrons, against a measured 1.2 and 2.8 (Supardan and colleagues, 2019)."], "against_photoemission": "This very pair wasn't compared. In the check's Al₂O₃ on 4H-SiC, the insulator's conduction edge over the channel's valence edge is 0.82 eV below one group's measured value, and the barrier for holes is 0.71 eV above one group's measured value. This design may miss by another amount.", "quench_ps": 14.1, "partly_crystallised": false, "strongest_bragg_peak_of_the_cations": 0.23, "barriers_ev": {"electrons": -0.1, "holes": 2.631}, "r2scan_gap_at_one_k_point_ev": 2.559, "largest_force_left_ev_angstrom": 0.273, "structure_from_learned_potential": {"lattice_angstrom": [[9.228, 5.328, 0.0], [-9.228, 5.328, 0.0], [0.0, 0.0, 45.613]], "sites_fractional": [["Si", 0.0033, 0.498, 0.6014], ["Si", 0.1702, 0.8332, 0.6016], ["Si", 0.9991, 0.0006, 0.5999], ["Si", 0.167, 0.3352, 0.6016], ["Si", 0.3368, 0.6655, 0.6], ["Si", 0.3336, 0.1669, 0.6013], ["Si", 0.5032, 0.5007, 0.602], ["Si", 0.667, 0.8347, 0.6], ["Si", 0.496, 0.9956, 0.6027], ["Si", 0.6667, 0.3332, 0.6023], ["Si", 0.8353, 0.6667, 0.6025], ["Si", 0.8337, 0.1683, 0.6], ["C", 0.1688, 0.6663, 0.5873], ["C", 0.3333, 0.0005, 0.5875], ["C", 0.1671, 0.1679, 0.5876], ["C", 0.3354, 0.4986, 0.5875], ["C", 0.5006, 0.8331, 0.5867], ["C", 0.5012, 0.3338, 0.5878], ["C", 0.6684, 0.6672, 0.5878], ["C", 0.8331, 0.0003, 0.5862], ["C", 0.664, 0.1651, 0.5883], ["C", 0.835, 0.4992, 0.5883], ["C", 0.0024, 0.8337, 0.5882], ["C", 0.0013, 0.3328, 0.5866], ["Si", 0.1668, 0.6666, 0.5458], ["Si", 0.3333, 0.0001, 0.546], ["Si", 0.1667, 0.1671, 0.5458], ["Si", 0.3337, 0.4996, 0.5458], ["Si", 0.5, 0.8335, 0.5456], ["Si", 0.5004, 0.3335, 0.5461], ["Si", 0.6669, 0.6664, 0.546], ["Si", 0.8331, 0.0, 0.5452], ["Si", 0.6656, 0.1663, 0.5462], ["Si", 0.8335, 0.4997, 0.5463], ["Si", 0.0005, 0.8331, 0.5461], ["Si", 0.0003, 0.3333, 0.5455], ["C", 0.1667, 0.5, 0.5319], ["C", 0.3333, 0.8333, 0.5319], ["C", 0.1667, 1.0, 0.5319], ["C", 0.3333, 0.3333, 0.5319], ["C", 0.5, 0.6667, 0.5319], ["C", 0.5, 0.1667, 0.5319], ["C", 0.6667, 0.5, 0.5319], ["C", 0.8333, 0.8333, 0.5319], ["C", 0.6667, 1.0, 0.5319], ["C", 0.8333, 0.3333, 0.5319], ["C", 0.0, 0.6667, 0.5319], ["C", 0.0, 0.1667, 0.5319], ["Si", 0.1667, 0.5, 0.4904], ["Si", 0.3333, 0.8333, 0.4904], ["Si", 0.1667, 1.0, 0.4904], ["Si", 0.3333, 0.3333, 0.4904], ["Si", 0.5, 0.6667, 0.4904], ["Si", 0.5, 0.1667, 0.4904], ["Si", 0.6667, 0.5, 0.4904], ["Si", 0.8333, 0.8333, 0.4904], ["Si", 0.6667, 1.0, 0.4904], ["Si", 0.8333, 0.3333, 0.4904], ["Si", 0.0, 0.6667, 0.4904], ["Si", 0.0, 0.1667, 0.4904], ["C", 0.1667, 0.6667, 0.4766], ["C", 0.3333, 0.0, 0.4766], ["C", 0.1667, 0.1667, 0.4766], ["C", 0.3333, 0.5, 0.4766], ["C", 0.5, 0.8333, 0.4766], ["C", 0.5, 0.3333, 0.4766], ["C", 0.6667, 0.6667, 0.4766], ["C", 0.8333, 0.0, 0.4766], ["C", 0.6667, 0.1667, 0.4766], ["C", 0.8333, 0.5, 0.4766], ["C", 0.0, 0.8333, 0.4766], ["C", 0.0, 0.3333, 0.4766], ["Si", 0.1667, 0.6667, 0.4352], ["Si", 0.3333, 0.0, 0.4352], ["Si", 0.1667, 0.1667, 0.4352], ["Si", 0.3333, 0.5, 0.4352], ["Si", 0.5, 0.8333, 0.4352], ["Si", 0.5, 0.3333, 0.4352], ["Si", 0.6667, 0.6667, 0.4352], ["Si", 0.8333, 0.0, 0.4352], ["Si", 0.6667, 0.1667, 0.4352], ["Si", 0.8333, 0.5, 0.4352], ["Si", 0.0, 0.8333, 0.4352], ["Si", 0.0, 0.3333, 0.4352], ["C", 1.0, 0.5, 0.4215], ["C", 0.1667, 0.8333, 0.4215], ["C", 0.0, 0.0, 0.4215], ["C", 0.1667, 0.3333, 0.4215], ["C", 0.3333, 0.6667, 0.4215], ["C", 0.3333, 0.1667, 0.4215], ["C", 0.5, 0.5, 0.4215], ["C", 0.6667, 0.8333, 0.4215], ["C", 0.5, 1.0, 0.4215], ["C", 0.6667, 0.3333, 0.4215], ["C", 0.8333, 0.6667, 0.4215], ["C", 0.8333, 0.1667, 0.4215], ["Si", 1.0, 0.5, 0.38], ["Si", 0.1667, 0.8333, 0.38], ["Si", 0.0, 0.0, 0.38], ["Si", 0.1667, 0.3333, 0.38], ["Si", 0.3333, 0.6667, 0.38], ["Si", 0.3333, 0.1667, 0.38], ["Si", 0.5, 0.5, 0.38], ["Si", 0.6667, 0.8333, 0.38], ["Si", 0.5, 1.0, 0.38], ["Si", 0.6667, 0.3333, 0.38], ["Si", 0.8333, 0.6667, 0.38], ["Si", 0.8333, 0.1667, 0.38], ["C", 0.1667, 0.6667, 0.3662], ["C", 0.3333, 0.0, 0.3662], ["C", 0.1667, 0.1667, 0.3662], ["C", 0.3333, 0.5, 0.3662], ["C", 0.5, 0.8333, 0.3662], ["C", 0.5, 0.3333, 0.3662], ["C", 0.6667, 0.6667, 0.3662], ["C", 0.8333, 0.0, 0.3662], ["C", 0.6667, 0.1667, 0.3662], ["C", 0.8333, 0.5, 0.3662], ["C", 0.0, 0.8333, 0.3662], ["C", 0.0, 0.3333, 0.3662], ["H", 0.1667, 0.6667, 0.3427], ["H", 0.3333, 0.0, 0.3427], ["H", 0.1667, 0.1667, 0.3427], ["H", 0.3333, 0.5, 0.3427], ["H", 0.5, 0.8333, 0.3427], ["H", 0.5, 0.3333, 0.3427], ["H", 0.6667, 0.6667, 0.3427], ["H", 0.8333, 0.0, 0.3427], ["H", 0.6667, 0.1667, 0.3427], ["H", 0.8333, 0.5, 0.3427], ["H", 0.0, 0.8333, 0.3427], ["H", 0.0, 0.3333, 0.3427], ["Si", 0.0061, 0.5085, 0.9985], ["Si", 0.1695, 0.8363, 0.001], ["Si", 0.9999, 0.0065, 0.0007], ["Si", 0.1662, 0.337, 0.9992], ["Si", 0.3366, 0.6703, 0.9978], ["Si", 0.3359, 0.1708, 0.0009], ["Si", 0.5008, 0.505, 0.9997], ["Si", 0.6684, 0.8376, 0.9998], ["Si", 0.5087, 0.0064, 0.9985], ["Si", 0.6658, 0.34, 0.9981], ["Si", 0.8379, 0.6735, 0.9996], ["Si", 0.8357, 0.1752, 0.0013], ["C", 0.1713, 0.6705, 0.0135], ["C", 0.3378, 0.0038, 0.0128], ["C", 0.1684, 0.1711, 0.0135], ["C", 0.3335, 0.5034, 0.0129], ["C", 0.5012, 0.8356, 0.0129], ["C", 0.5013, 0.338, 0.0138], ["C", 0.6695, 0.6707, 0.0131], ["C", 0.8334, 0.0048, 0.0141], ["C", 0.6686, 0.1752, 0.0136], ["C", 0.8358, 0.5044, 0.012], ["C", 0.0023, 0.8392, 0.014], ["C", 0.0034, 0.3411, 0.0136], ["Si", 0.1678, 0.6669, 0.0549], ["Si", 0.3345, 0.0006, 0.0549], ["Si", 0.167, 0.1676, 0.0552], ["Si", 0.3331, 0.5007, 0.0547], ["Si", 0.4998, 0.8334, 0.0546], ["Si", 0.5005, 0.3341, 0.0551], ["Si", 0.6672, 0.6673, 0.0549], ["Si", 0.833, 0.0004, 0.0554], ["Si", 0.6667, 0.1684, 0.0549], ["Si", 0.8336, 0.5003, 0.0545], ["Si", 0.0001, 0.8342, 0.0553], ["Si", 0.0009, 0.3353, 0.0551], ["C", 0.1667, 0.5, 0.0689], ["C", 0.3333, 0.8333, 0.0689], ["C", 0.1667, 1.0, 0.0689], ["C", 0.3333, 0.3333, 0.0689], ["C", 0.5, 0.6667, 0.0689], ["C", 0.5, 0.1667, 0.0689], ["C", 0.6667, 0.5, 0.0689], ["C", 0.8333, 0.8333, 0.0689], ["C", 0.6667, 1.0, 0.0689], ["C", 0.8333, 0.3333, 0.0689], ["C", 0.0, 0.6667, 0.0689], ["C", 0.0, 0.1667, 0.0689], ["Si", 0.1667, 0.5, 0.1104], ["Si", 0.3333, 0.8333, 0.1104], ["Si", 0.1667, 1.0, 0.1104], ["Si", 0.3333, 0.3333, 0.1104], ["Si", 0.5, 0.6667, 0.1104], ["Si", 0.5, 0.1667, 0.1104], ["Si", 0.6667, 0.5, 0.1104], ["Si", 0.8333, 0.8333, 0.1104], ["Si", 0.6667, 1.0, 0.1104], ["Si", 0.8333, 0.3333, 0.1104], ["Si", 0.0, 0.6667, 0.1104], ["Si", 0.0, 0.1667, 0.1104], ["C", 0.1667, 0.6667, 0.1242], ["C", 0.3333, 0.0, 0.1242], ["C", 0.1667, 0.1667, 0.1242], ["C", 0.3333, 0.5, 0.1242], ["C", 0.5, 0.8333, 0.1242], ["C", 0.5, 0.3333, 0.1242], ["C", 0.6667, 0.6667, 0.1242], ["C", 0.8333, 0.0, 0.1242], ["C", 0.6667, 0.1667, 0.1242], ["C", 0.8333, 0.5, 0.1242], ["C", 0.0, 0.8333, 0.1242], ["C", 0.0, 0.3333, 0.1242], ["Si", 0.1667, 0.6667, 0.1656], ["Si", 0.3333, 0.0, 0.1656], ["Si", 0.1667, 0.1667, 0.1656], ["Si", 0.3333, 0.5, 0.1656], ["Si", 0.5, 0.8333, 0.1656], ["Si", 0.5, 0.3333, 0.1656], ["Si", 0.6667, 0.6667, 0.1656], ["Si", 0.8333, 0.0, 0.1656], ["Si", 0.6667, 0.1667, 0.1656], ["Si", 0.8333, 0.5, 0.1656], ["Si", 0.0, 0.8333, 0.1656], ["Si", 0.0, 0.3333, 0.1656], ["C", 1.0, 0.5, 0.1793], ["C", 0.1667, 0.8333, 0.1793], ["C", 0.0, 0.0, 0.1793], ["C", 0.1667, 0.3333, 0.1793], ["C", 0.3333, 0.6667, 0.1793], ["C", 0.3333, 0.1667, 0.1793], ["C", 0.5, 0.5, 0.1793], ["C", 0.6667, 0.8333, 0.1793], ["C", 0.5, 1.0, 0.1793], ["C", 0.6667, 0.3333, 0.1793], ["C", 0.8333, 0.6667, 0.1793], ["C", 0.8333, 0.1667, 0.1793], ["Si", 1.0, 0.5, 0.2208], ["Si", 0.1667, 0.8333, 0.2208], ["Si", 0.0, 0.0, 0.2208], ["Si", 0.1667, 0.3333, 0.2208], ["Si", 0.3333, 0.6667, 0.2208], ["Si", 0.3333, 0.1667, 0.2208], ["Si", 0.5, 0.5, 0.2208], ["Si", 0.6667, 0.8333, 0.2208], ["Si", 0.5, 1.0, 0.2208], ["Si", 0.6667, 0.3333, 0.2208], ["Si", 0.8333, 0.6667, 0.2208], ["Si", 0.8333, 0.1667, 0.2208], ["C", 0.1667, 0.6667, 0.2346], ["C", 0.3333, 0.0, 0.2346], ["C", 0.1667, 0.1667, 0.2346], ["C", 0.3333, 0.5, 0.2346], ["C", 0.5, 0.8333, 0.2346], ["C", 0.5, 0.3333, 0.2346], ["C", 0.6667, 0.6667, 0.2346], ["C", 0.8333, 0.0, 0.2346], ["C", 0.6667, 0.1667, 0.2346], ["C", 0.8333, 0.5, 0.2346], ["C", 0.0, 0.8333, 0.2346], ["C", 0.0, 0.3333, 0.2346], ["H", 0.1667, 0.6667, 0.2581], ["H", 0.3333, 0.0, 0.2581], ["H", 0.1667, 0.1667, 0.2581], ["H", 0.3333, 0.5, 0.2581], ["H", 0.5, 0.8333, 0.2581], ["H", 0.5, 0.3333, 0.2581], ["H", 0.6667, 0.6667, 0.2581], ["H", 0.8333, 0.0, 0.2581], ["H", 0.6667, 0.1667, 0.2581], ["H", 0.8333, 0.5, 0.2581], ["H", 0.0, 0.8333, 0.2581], ["H", 0.0, 0.3333, 0.2581], ["Zn", 0.529, 0.6704, 0.6618], ["O", 0.4916, 0.6478, 0.8955], ["Al", 0.5786, 0.0465, 0.8897], ["O", 0.931, 0.5945, 0.8328], ["Zn", 0.0734, 0.7155, 0.8855], ["Al", 0.1544, 0.4806, 0.6619], ["O", 0.7222, 0.3435, 0.7388], ["O", 0.834, 0.1623, 0.6359], ["O", 0.8201, 0.0414, 0.8147], ["Zn", 0.0602, 0.4369, 0.8751], ["Zn", 0.7774, 0.3865, 0.9229], ["O", 0.8654, 0.1259, 0.9175], ["O", 0.7173, 0.1637, 0.6904], ["Zn", 0.4916, 0.3227, 0.6589], ["O", 0.0138, 0.3622, 0.6891], ["O", 0.5115, 0.504, 0.6383], ["Al", 0.3269, 0.0404, 0.8577], ["O", 0.2201, 0.8692, 0.8387], ["O", 0.6271, 0.6235, 0.7722], ["Al", 0.5689, 0.9855, 0.7704], ["O", 0.4007, 0.9795, 0.8834], ["Al", 0.0402, 0.9654, 0.8884], ["O", 0.8732, 0.5308, 0.6858], ["Al", 0.8072, 0.0093, 0.8878], ["O", 0.9098, 0.2179, 0.7432], ["Zn", 0.9765, 0.8927, 0.7658], ["O", 0.1485, 0.9111, 0.7498], ["O", 0.8429, 0.6728, 0.6379], ["Zn", 0.5098, 0.7423, 0.9345], ["O", 0.6656, 0.5135, 0.8741], ["O", 0.6454, 0.3497, 0.9614], ["O", 0.5371, 0.0158, 0.9637], ["Zn", 0.8226, 0.3435, 0.6632], ["O", 0.1498, 0.3309, 0.9632], ["O", 0.6676, 0.7277, 0.834], ["O", 0.1183, 0.1187, 0.9168], ["O", 0.8569, 0.6878, 0.9631], ["O", 0.6731, 0.8377, 0.9637], ["O", 0.1063, 0.7077, 0.7938], ["O", 0.9527, 0.3911, 0.7869], ["O", 0.4614, 0.6522, 0.7377], ["O", 0.1889, 0.6543, 0.6796], ["O", 0.4708, 0.9676, 0.6376], ["Al", 0.316, 0.3677, 0.7078], ["Al", 0.6949, 0.0808, 0.9404], ["O", 0.9979, 0.0168, 0.9644], ["Zn", 0.7724, 0.7248, 0.8699], ["Al", 0.3379, 0.6713, 0.7115], ["O", 0.342, 0.1786, 0.9641], ["O", 0.6753, 0.8498, 0.6364], ["Al", 0.027, 0.1966, 0.9376], ["O", 0.014, 0.4852, 0.6369], ["Zn", 0.0271, 0.5509, 0.7101], ["Al", 0.0066, 0.6886, 0.9433], ["Zn", 0.1572, 0.1617, 0.6569], ["O", 0.4453, 0.1024, 0.716], ["Al", 0.7579, 0.4611, 0.8474], ["Zn", 0.1823, 0.0092, 0.9445], ["O", 0.221, 0.1055, 0.8709], ["Al", 0.8843, 0.1924, 0.7048], ["O", 0.6636, 0.1622, 0.7864], ["Al", 0.3296, 0.8089, 0.6563], ["O", 0.4453, 0.1026, 0.8266], ["O", 0.8736, 0.0316, 0.6886], ["O", 0.3418, 0.6637, 0.6366], ["O", 0.8234, 0.3415, 0.8553], ["Al", 0.4363, 0.4854, 0.7626], ["Al", 0.8091, 0.2872, 0.7622], ["Zn", 0.1829, 0.5218, 0.9353], ["Al", 0.2369, 0.2623, 0.8921], ["O", 0.6081, 0.9309, 0.9135], ["O", 0.0188, 0.8665, 0.6936], ["Al", 0.3749, 0.9101, 0.8179], ["O", 0.0732, 0.8515, 0.9163], ["O", 0.4971, 0.4976, 0.9639], ["Al", 0.8271, 0.0076, 0.6509], ["Al", 0.6344, 0.7805, 0.7533], ["O", 0.4586, 0.8233, 0.8351], ["Al", 0.5531, 0.0235, 0.705], ["O", 0.8413, 0.1833, 0.9658], ["O", 0.3191, 0.5161, 0.688], ["O", 0.4008, 0.4887, 0.8028], ["O", 0.6945, 0.7249, 0.6886], ["O", 0.4706, 0.3261, 0.7612], ["Zn", 0.0128, 0.7262, 0.6647], ["Al", 0.9887, 0.0652, 0.8248], ["Zn", 0.7839, 0.1917, 0.8283], ["O", 0.3286, 0.1735, 0.6373], ["Zn", 0.3829, 0.7311, 0.8739], ["O", 0.1589, 0.8298, 0.9652], ["O", 0.6616, 0.3336, 0.6386], ["Al", 0.5438, 0.2895, 0.729], ["O", 0.8225, 0.8649, 0.7413], ["O", 0.9193, 0.5683, 0.9129], ["O", 0.6057, 0.8573, 0.7862], ["O", 0.1989, 0.6652, 0.7364], ["O", 0.6098, 0.9603, 0.7355], ["O", 0.6877, 0.0244, 0.8619], ["Zn", 0.2087, 0.0178, 0.7128], ["Al", 0.6466, 0.8809, 0.8248], ["Zn", 0.8357, 0.843, 0.9434], ["O", 0.2626, 0.3798, 0.7448], ["O", 0.419, 0.3477, 0.9109], ["O", 0.1818, 0.8255, 0.6379], ["O", 0.0196, 0.5338, 0.9622], ["O", 0.4965, 0.3826, 0.7008], ["O", 0.6386, 0.4396, 0.8182], ["Al", 0.4792, 0.342, 0.9474], ["O", 0.9868, 0.011, 0.6362], ["Al", 0.8587, 0.8663, 0.7031], ["O", 0.6582, 0.1933, 0.9144], ["Zn", 0.5263, 0.256, 0.7958], ["Zn", 0.0841, 0.2977, 0.7681], ["Al", 0.5964, 0.5774, 0.8094], ["Zn", 0.7283, 0.5761, 0.6751], ["Al", 0.251, 0.4024, 0.827], ["O", 0.8342, 0.8661, 0.9016], ["O", 0.1213, 0.2367, 0.8096], ["O", 0.0021, 0.9181, 0.8077], ["O", 0.1952, 0.6334, 0.8932], ["Al", 0.0351, 0.5341, 0.8113], ["O", 0.4399, 0.8434, 0.6899], ["O", 0.9836, 0.8125, 0.8625], ["Al", 0.207, 0.7939, 0.7619], ["O", 0.3303, 0.3937, 0.8613], ["O", 0.1313, 0.3545, 0.9062], ["O", 0.204, 0.188, 0.6971], ["Al", 0.0394, 0.7896, 0.8256], ["O", 0.1476, 0.4918, 0.834], ["O", 0.3814, 0.9075, 0.7792], ["O", 0.9648, 0.0584, 0.8639], ["O", 0.1682, 0.3427, 0.6381], ["Al", 0.4928, 0.4915, 0.8842], ["O", 0.3396, 0.664, 0.9612]]}, "structure_after_r2scan": {"lattice_angstrom": [[9.228, 5.328, 0.0], [-9.228, 5.328, 0.0], [0.0, 0.0, 45.613]], "sites_fractional": [["Si", 0.0014, 0.4954, 0.6012], ["Si", 0.1684, 0.8308, 0.6015], ["Si", 0.9974, 0.9982, 0.5997], ["Si", 0.1651, 0.3323, 0.6014], ["Si", 0.3353, 0.663, 0.5998], ["Si", 0.3317, 0.1642, 0.601], ["Si", 0.5018, 0.4985, 0.6018], ["Si", 0.6657, 0.8326, 0.5997], ["Si", 0.4941, 0.9926, 0.6027], ["Si", 0.6651, 0.3307, 0.6019], ["Si", 0.834, 0.6648, 0.6021], ["Si", 0.8321, 0.1661, 0.5999], ["C", 0.1674, 0.6642, 0.5873], ["C", 0.332, 0.9983, 0.5875], ["C", 0.1655, 0.1656, 0.5875], ["C", 0.3339, 0.4964, 0.5875], ["C", 0.4993, 0.8309, 0.5867], ["C", 0.4996, 0.3316, 0.5878], ["C", 0.6671, 0.6654, 0.5877], ["C", 0.8319, 0.9987, 0.5862], ["C", 0.6627, 0.1627, 0.5883], ["C", 0.8337, 0.4974, 0.5882], ["C", 0.0012, 0.8319, 0.5881], ["C", 0.9997, 0.3306, 0.5865], ["Si", 0.1667, 0.6662, 0.5458], ["Si", 0.3331, 0.9997, 0.546], ["Si", 0.1664, 0.1667, 0.5458], ["Si", 0.3335, 0.4992, 0.5458], ["Si", 0.4998, 0.8331, 0.5456], ["Si", 0.5001, 0.3331, 0.546], ["Si", 0.6666, 0.6661, 0.546], ["Si", 0.8329, 0.9998, 0.5452], ["Si", 0.6653, 0.1657, 0.5462], ["Si", 0.8333, 0.4993, 0.5463], ["Si", 0.0005, 0.833, 0.5461], ["Si", 0.0, 0.3329, 0.5455], ["C", 0.1667, 0.5, 0.5319], ["C", 0.3333, 0.8333, 0.5319], ["C", 0.1667, 1.0, 0.5319], ["C", 0.3333, 0.3333, 0.5319], ["C", 0.5, 0.6667, 0.5319], ["C", 0.5, 0.1667, 0.5319], ["C", 0.6667, 0.5, 0.5319], ["C", 0.8333, 0.8333, 0.5319], ["C", 0.6667, 1.0, 0.5319], ["C", 0.8333, 0.3333, 0.5319], ["C", 0.0, 0.6667, 0.5319], ["C", 0.0, 0.1667, 0.5319], ["Si", 0.1667, 0.5, 0.4904], ["Si", 0.3333, 0.8333, 0.4904], ["Si", 0.1667, 1.0, 0.4904], ["Si", 0.3333, 0.3333, 0.4904], ["Si", 0.5, 0.6667, 0.4904], ["Si", 0.5, 0.1667, 0.4904], ["Si", 0.6667, 0.5, 0.4904], ["Si", 0.8333, 0.8333, 0.4904], ["Si", 0.6667, 1.0, 0.4904], ["Si", 0.8333, 0.3333, 0.4904], ["Si", 0.0, 0.6667, 0.4904], ["Si", 0.0, 0.1667, 0.4904], ["C", 0.1667, 0.6667, 0.4766], ["C", 0.3333, 0.0, 0.4766], ["C", 0.1667, 0.1667, 0.4766], ["C", 0.3333, 0.5, 0.4766], ["C", 0.5, 0.8333, 0.4766], ["C", 0.5, 0.3333, 0.4766], ["C", 0.6667, 0.6667, 0.4766], ["C", 0.8333, 0.0, 0.4766], ["C", 0.6667, 0.1667, 0.4766], ["C", 0.8333, 0.5, 0.4766], ["C", 0.0, 0.8333, 0.4766], ["C", 0.0, 0.3333, 0.4766], ["Si", 0.1667, 0.6667, 0.4352], ["Si", 0.3333, 0.0, 0.4352], ["Si", 0.1667, 0.1667, 0.4352], ["Si", 0.3333, 0.5, 0.4352], ["Si", 0.5, 0.8333, 0.4352], ["Si", 0.5, 0.3333, 0.4352], ["Si", 0.6667, 0.6667, 0.4352], ["Si", 0.8333, 0.0, 0.4352], ["Si", 0.6667, 0.1667, 0.4352], ["Si", 0.8333, 0.5, 0.4352], ["Si", 0.0, 0.8333, 0.4352], ["Si", 0.0, 0.3333, 0.4352], ["C", 1.0, 0.5, 0.4215], ["C", 0.1667, 0.8333, 0.4215], ["C", 0.0, 0.0, 0.4215], ["C", 0.1667, 0.3333, 0.4215], ["C", 0.3333, 0.6667, 0.4215], ["C", 0.3333, 0.1667, 0.4215], ["C", 0.5, 0.5, 0.4215], ["C", 0.6667, 0.8333, 0.4215], ["C", 0.5, 1.0, 0.4215], ["C", 0.6667, 0.3333, 0.4215], ["C", 0.8333, 0.6667, 0.4215], ["C", 0.8333, 0.1667, 0.4215], ["Si", 1.0, 0.5, 0.38], ["Si", 0.1667, 0.8333, 0.38], ["Si", 0.0, 0.0, 0.38], ["Si", 0.1667, 0.3333, 0.38], ["Si", 0.3333, 0.6667, 0.38], ["Si", 0.3333, 0.1667, 0.38], ["Si", 0.5, 0.5, 0.38], ["Si", 0.6667, 0.8333, 0.38], ["Si", 0.5, 1.0, 0.38], ["Si", 0.6667, 0.3333, 0.38], ["Si", 0.8333, 0.6667, 0.38], ["Si", 0.8333, 0.1667, 0.38], ["C", 0.1667, 0.6667, 0.3662], ["C", 0.3333, 0.0, 0.3662], ["C", 0.1667, 0.1667, 0.3662], ["C", 0.3333, 0.5, 0.3662], ["C", 0.5, 0.8333, 0.3662], ["C", 0.5, 0.3333, 0.3662], ["C", 0.6667, 0.6667, 0.3662], ["C", 0.8333, 0.0, 0.3662], ["C", 0.6667, 0.1667, 0.3662], ["C", 0.8333, 0.5, 0.3662], ["C", 0.0, 0.8333, 0.3662], ["C", 0.0, 0.3333, 0.3662], ["H", 0.1667, 0.6667, 0.3427], ["H", 0.3333, 0.0, 0.3427], ["H", 0.1667, 0.1667, 0.3427], ["H", 0.3333, 0.5, 0.3427], ["H", 0.5, 0.8333, 0.3427], ["H", 0.5, 0.3333, 0.3427], ["H", 0.6667, 0.6667, 0.3427], ["H", 0.8333, 0.0, 0.3427], ["H", 0.6667, 0.1667, 0.3427], ["H", 0.8333, 0.5, 0.3427], ["H", 0.0, 0.8333, 0.3427], ["H", 0.0, 0.3333, 0.3427], ["Si", 0.0024, 0.5027, 0.9992], ["Si", 0.1674, 0.832, 0.001], ["Si", 0.9959, 0.999, 0.0016], ["Si", 0.1618, 0.3293, 0.9999], ["Si", 0.3337, 0.6654, 0.9981], ["Si", 0.3331, 0.1654, 0.0009], ["Si", 0.4977, 0.4993, 0.9995], ["Si", 0.665, 0.8323, 0.9998], ["Si", 0.506, 0.0018, 0.9978], ["Si", 0.6634, 0.3352, 0.9987], ["Si", 0.8356, 0.6678, 1.0], ["Si", 0.8318, 0.1679, 0.001], ["C", 0.1685, 0.6662, 0.0136], ["C", 0.3361, 0.9997, 0.0127], ["C", 0.1656, 0.1651, 0.0138], ["C", 0.3305, 0.4979, 0.0128], ["C", 0.4987, 0.832, 0.0128], ["C", 0.4985, 0.3333, 0.0139], ["C", 0.6669, 0.6658, 0.0129], ["C", 0.8303, 0.9995, 0.0144], ["C", 0.6664, 0.1703, 0.0133], ["C", 0.8331, 0.4997, 0.0125], ["C", 0.0002, 0.834, 0.0143], ["C", 0.9993, 0.335, 0.0137], ["Si", 0.1674, 0.6663, 0.055], ["Si", 0.3343, 0.9998, 0.0548], ["Si", 0.1666, 0.1665, 0.0553], ["Si", 0.3326, 0.4996, 0.0547], ["Si", 0.4993, 0.8329, 0.0545], ["Si", 0.4999, 0.3332, 0.0552], ["Si", 0.6667, 0.6664, 0.0548], ["Si", 0.8322, 0.9995, 0.0555], ["Si", 0.6664, 0.1675, 0.0548], ["Si", 0.8331, 0.4994, 0.0547], ["Si", 0.9997, 0.8334, 0.0554], ["Si", 0.9999, 0.3342, 0.0551], ["C", 0.1667, 0.5, 0.0689], ["C", 0.3333, 0.8333, 0.0689], ["C", 0.1667, 1.0, 0.0689], ["C", 0.3333, 0.3333, 0.0689], ["C", 0.5, 0.6667, 0.0689], ["C", 0.5, 0.1667, 0.0689], ["C", 0.6667, 0.5, 0.0689], ["C", 0.8333, 0.8333, 0.0689], ["C", 0.6667, 1.0, 0.0689], ["C", 0.8333, 0.3333, 0.0689], ["C", 0.0, 0.6667, 0.0689], ["C", 0.0, 0.1667, 0.0689], ["Si", 0.1667, 0.5, 0.1104], ["Si", 0.3333, 0.8333, 0.1104], ["Si", 0.1667, 1.0, 0.1104], ["Si", 0.3333, 0.3333, 0.1104], ["Si", 0.5, 0.6667, 0.1104], ["Si", 0.5, 0.1667, 0.1104], ["Si", 0.6667, 0.5, 0.1104], ["Si", 0.8333, 0.8333, 0.1104], ["Si", 0.6667, 1.0, 0.1104], ["Si", 0.8333, 0.3333, 0.1104], ["Si", 0.0, 0.6667, 0.1104], ["Si", 0.0, 0.1667, 0.1104], ["C", 0.1667, 0.6667, 0.1242], ["C", 0.3333, 0.0, 0.1242], ["C", 0.1667, 0.1667, 0.1242], ["C", 0.3333, 0.5, 0.1242], ["C", 0.5, 0.8333, 0.1242], ["C", 0.5, 0.3333, 0.1242], ["C", 0.6667, 0.6667, 0.1242], ["C", 0.8333, 0.0, 0.1242], ["C", 0.6667, 0.1667, 0.1242], ["C", 0.8333, 0.5, 0.1242], ["C", 0.0, 0.8333, 0.1242], ["C", 0.0, 0.3333, 0.1242], ["Si", 0.1667, 0.6667, 0.1656], ["Si", 0.3333, 0.0, 0.1656], ["Si", 0.1667, 0.1667, 0.1656], ["Si", 0.3333, 0.5, 0.1656], ["Si", 0.5, 0.8333, 0.1656], ["Si", 0.5, 0.3333, 0.1656], ["Si", 0.6667, 0.6667, 0.1656], ["Si", 0.8333, 0.0, 0.1656], ["Si", 0.6667, 0.1667, 0.1656], ["Si", 0.8333, 0.5, 0.1656], ["Si", 0.0, 0.8333, 0.1656], ["Si", 0.0, 0.3333, 0.1656], ["C", 1.0, 0.5, 0.1793], ["C", 0.1667, 0.8333, 0.1793], ["C", 0.0, 0.0, 0.1793], ["C", 0.1667, 0.3333, 0.1793], ["C", 0.3333, 0.6667, 0.1793], ["C", 0.3333, 0.1667, 0.1793], ["C", 0.5, 0.5, 0.1793], ["C", 0.6667, 0.8333, 0.1793], ["C", 0.5, 1.0, 0.1793], ["C", 0.6667, 0.3333, 0.1793], ["C", 0.8333, 0.6667, 0.1793], ["C", 0.8333, 0.1667, 0.1793], ["Si", 1.0, 0.5, 0.2208], ["Si", 0.1667, 0.8333, 0.2208], ["Si", 0.0, 0.0, 0.2208], ["Si", 0.1667, 0.3333, 0.2208], ["Si", 0.3333, 0.6667, 0.2208], ["Si", 0.3333, 0.1667, 0.2208], ["Si", 0.5, 0.5, 0.2208], ["Si", 0.6667, 0.8333, 0.2208], ["Si", 0.5, 1.0, 0.2208], ["Si", 0.6667, 0.3333, 0.2208], ["Si", 0.8333, 0.6667, 0.2208], ["Si", 0.8333, 0.1667, 0.2208], ["C", 0.1667, 0.6667, 0.2346], ["C", 0.3333, 0.0, 0.2346], ["C", 0.1667, 0.1667, 0.2346], ["C", 0.3333, 0.5, 0.2346], ["C", 0.5, 0.8333, 0.2346], ["C", 0.5, 0.3333, 0.2346], ["C", 0.6667, 0.6667, 0.2346], ["C", 0.8333, 0.0, 0.2346], ["C", 0.6667, 0.1667, 0.2346], ["C", 0.8333, 0.5, 0.2346], ["C", 0.0, 0.8333, 0.2346], ["C", 0.0, 0.3333, 0.2346], ["H", 0.1667, 0.6667, 0.2581], ["H", 0.3333, 0.0, 0.2581], ["H", 0.1667, 0.1667, 0.2581], ["H", 0.3333, 0.5, 0.2581], ["H", 0.5, 0.8333, 0.2581], ["H", 0.5, 0.3333, 0.2581], ["H", 0.6667, 0.6667, 0.2581], ["H", 0.8333, 0.0, 0.2581], ["H", 0.6667, 0.1667, 0.2581], ["H", 0.8333, 0.5, 0.2581], ["H", 0.0, 0.8333, 0.2581], ["H", 0.0, 0.3333, 0.2581], ["Zn", 0.5253, 0.6694, 0.6606], ["O", 0.4916, 0.6354, 0.8969], ["Al", 0.6228, 0.1259, 0.8784], ["O", 0.9192, 0.5619, 0.8372], ["Zn", 0.0683, 0.7028, 0.8852], ["Al", 0.1451, 0.4692, 0.6618], ["O", 0.7179, 0.3336, 0.738], ["O", 0.8314, 0.1591, 0.636], ["O", 0.8143, 0.0322, 0.8122], ["Zn", 0.1793, 0.4979, 0.8751], ["Zn", 0.796, 0.3861, 0.9287], ["O", 0.8579, 0.1083, 0.9174], ["O", 0.7079, 0.1499, 0.6908], ["Zn", 0.4883, 0.317, 0.658], ["O", 0.0015, 0.3501, 0.6887], ["O", 0.5098, 0.5008, 0.6382], ["Al", 0.3172, 0.0387, 0.8559], ["O", 0.2094, 0.8573, 0.8396], ["O", 0.618, 0.6158, 0.7707], ["Al", 0.5459, 0.9619, 0.7693], ["O", 0.4354, 0.0213, 0.8789], ["Al", 0.0269, 0.9512, 0.8886], ["O", 0.8624, 0.5195, 0.685], ["Al", 0.7863, 0.9862, 0.8886], ["O", 0.9057, 0.211, 0.7438], ["Zn", 0.9564, 0.8683, 0.7666], ["O", 0.1293, 0.8884, 0.7499], ["O", 0.8408, 0.67, 0.6375], ["Zn", 0.5025, 0.7301, 0.9341], ["O", 0.6515, 0.5015, 0.8734], ["O", 0.6445, 0.344, 0.962], ["O", 0.5329, 0.0112, 0.9629], ["Zn", 0.8159, 0.332, 0.6626], ["O", 0.1374, 0.3109, 0.9639], ["O", 0.6579, 0.7216, 0.8334], ["O", 0.1041, 0.1092, 0.9178], ["O", 0.8558, 0.6785, 0.9635], ["O", 0.667, 0.8298, 0.9636], ["O", 0.0809, 0.6811, 0.7947], ["O", 0.9085, 0.3561, 0.7932], ["O", 0.4478, 0.638, 0.7368], ["O", 0.1808, 0.6437, 0.6796], ["O", 0.4668, 0.9617, 0.6376], ["Al", 0.3075, 0.3533, 0.707], ["Al", 0.6813, 0.0663, 0.9375], ["O", 0.9878, 0.0027, 0.9652], ["Zn", 0.7587, 0.7119, 0.8697], ["Al", 0.3221, 0.6547, 0.7109], ["O", 0.3389, 0.1718, 0.9641], ["O", 0.6737, 0.8474, 0.6362], ["Al", 0.9984, 0.1576, 0.9428], ["O", 0.0108, 0.4813, 0.6367], ["Zn", 0.0126, 0.5371, 0.7097], ["Al", 0.009, 0.6858, 0.9433], ["Zn", 0.1538, 0.1539, 0.6566], ["O", 0.4377, 0.0883, 0.7165], ["Al", 0.7303, 0.4415, 0.8464], ["Zn", 0.1838, 0.0044, 0.9433], ["O", 0.2079, 0.0935, 0.872], ["Al", 0.8756, 0.1819, 0.7051], ["O", 0.6388, 0.1396, 0.7838], ["Al", 0.3242, 0.802, 0.6559], ["O", 0.4097, 0.0927, 0.8217], ["O", 0.8678, 0.0231, 0.6886], ["O", 0.3405, 0.66, 0.6365], ["O", 0.711, 0.2716, 0.8525], ["Al", 0.4291, 0.4761, 0.7611], ["Al", 0.7937, 0.2691, 0.7625], ["Zn", 0.1795, 0.4916, 0.9402], ["Al", 0.2274, 0.2505, 0.894], ["O", 0.5984, 0.916, 0.9109], ["O", 0.0093, 0.8529, 0.6934], ["Al", 0.3612, 0.9031, 0.817], ["O", 0.0717, 0.8466, 0.9162], ["O", 0.4923, 0.4879, 0.9638], ["Al", 0.8249, 0.0042, 0.6508], ["Al", 0.6229, 0.7713, 0.7518], ["O", 0.4611, 0.8373, 0.8345], ["Al", 0.5437, 0.0086, 0.7047], ["O", 0.836, 0.1656, 0.9652], ["O", 0.3036, 0.4992, 0.6879], ["O", 0.3913, 0.4757, 0.8012], ["O", 0.6857, 0.7158, 0.6883], ["O", 0.4652, 0.3196, 0.7592], ["Zn", 0.0082, 0.7148, 0.6641], ["Al", 0.9744, 0.0443, 0.8248], ["Zn", 0.7754, 0.1857, 0.8222], ["O", 0.3251, 0.1683, 0.6371], ["Zn", 0.4305, 0.8152, 0.8798], ["O", 0.1575, 0.8251, 0.9653], ["O", 0.6587, 0.3288, 0.6383], ["Al", 0.5382, 0.2782, 0.7279], ["O", 0.8131, 0.8555, 0.7407], ["O", 0.9251, 0.5648, 0.9134], ["O", 0.5929, 0.8424, 0.7855], ["O", 0.1809, 0.6442, 0.7365], ["O", 0.5978, 0.9407, 0.7349], ["O", 0.6916, 0.0203, 0.8606], ["Zn", 0.1957, 0.0009, 0.7134], ["Al", 0.6403, 0.8774, 0.824], ["Zn", 0.8216, 0.8213, 0.9435], ["O", 0.2537, 0.3638, 0.744], ["O", 0.4126, 0.3319, 0.9109], ["O", 0.1784, 0.8206, 0.6379], ["O", 0.0127, 0.5217, 0.9627], ["O", 0.4873, 0.3686, 0.6998], ["O", 0.6303, 0.4385, 0.8157], ["Al", 0.4776, 0.3336, 0.9471], ["O", 0.983, 0.007, 0.636], ["Al", 0.8509, 0.8562, 0.7028], ["O", 0.6743, 0.2009, 0.9139], ["Zn", 0.513, 0.2499, 0.7944], ["Zn", 0.0787, 0.2577, 0.7666], ["Al", 0.5873, 0.5749, 0.808], ["Zn", 0.7239, 0.5719, 0.6735], ["Al", 0.2444, 0.3814, 0.8253], ["O", 0.8249, 0.8491, 0.9022], ["O", 0.1138, 0.2143, 0.8083], ["O", 0.9839, 0.8922, 0.8084], ["O", 0.2318, 0.6796, 0.8912], ["Al", 0.0205, 0.5114, 0.8132], ["O", 0.4302, 0.83, 0.6896], ["O", 0.9702, 0.7931, 0.8631], ["Al", 0.1846, 0.7692, 0.7625], ["O", 0.3208, 0.3807, 0.8609], ["O", 0.1552, 0.3694, 0.9061], ["O", 0.1945, 0.1723, 0.6971], ["Al", 0.025, 0.7669, 0.8271], ["O", 0.1446, 0.474, 0.8323], ["O", 0.3594, 0.8806, 0.7786], ["O", 0.947, 0.0328, 0.8634], ["O", 0.1638, 0.3365, 0.6379], ["Al", 0.4824, 0.4788, 0.8848], ["O", 0.3338, 0.655, 0.9618]]}, "definitions": "The barrier for holes is the channel's valence edge less the insulator's, and that for electrons is the insulator's conduction edge less the channel's. By our own rule, the glass's valence edge passes over one filled level for every 20 anions, which in oxides usually puts it 0.2 to 0.7 eV under the highest, and with nitrogen can put it further. Its conduction edge passes over up to as many empty levels that are spread over fewer than ten atoms.", "run_times": ["r²SCAN and HSE06 on the channel's crystal (8 atoms): 8 s on 16 vCPUs (Intel Xeon).", "melt, quench and vibrations of the glass with PET-MAD, 6 runs (131 atoms): 1,614 to 3,721 s each on 4 vCPUs (AMD EPYC, Intel Xeon).", "r²SCAN relaxation of the glass in the DFT code, 6 runs (131 atoms): 210 to 598 s each on 16 vCPUs (AMD EPYC, Intel Xeon).", "levels of the glass in the DFT code, once with HSE06 and twice with dielectric-dependent PBE0, 6 runs (131 atoms): 362 to 764 s each on 16 vCPUs (AMD EPYC, Intel Xeon).", "melt and quench of the insulator on the channel with PET-MAD, 10 runs (302 atoms): 1,269 to 4,414 s each on 16 vCPUs (AMD EPYC).", "r²SCAN relaxation of the stack in the DFT code, 10 runs (398 atoms): 217 to 685 s each on 16 vCPUs (Intel Xeon)."]}